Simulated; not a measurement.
{"formula": "LaBi5O9", "space_group": "Cm", "property": "point defect", "of": {"defect": "Bi vacancy", "site": ["Bi", "2a", 0.1603, 0, 0.4191]}, "method": {"name": "r²SCAN+rVV10 supercell at one k-point, searched from several starting structures in PBEsol, corrected for its size, and set against HSE06's band edges", "program": "VASP 6.6.1, with our DFT code for the band edges and the permittivity, and pydefect 0.10.1 for the correction"}, "notes": ["Each charge's spin was chosen at a k-point that splits degenerate levels, and in PBEsol unless another came close there, so a higher one may be the true one. Only the nearest neighbours are listed, so longer bonds may be left out.", "The remaining notes are on the crystal's structure and ground state.", "The gap in r²SCAN+rVV10 is typically 20 to 30% too narrow, by our tests."], "caution": "Some of these results are doubtful; see the notes after them.", "values": {"stable_charges": null, "transition_levels": null, "formation_energy_with_fermi_level_at_valence_band_top_eV": null, "formation_energy_with_fermi_level_in_mid_gap_eV": null}, "structure": {"cell": {"a": 18.381, "b": 3.945, "c": 6.868, "beta": 98.83}, "sites": [["La", "2a", 0, 0, 0], ["Bi", "2a", 0.1603, 0, 0.4191], ["Bi", "2a", 0.3268, 0, 0.0875], ["Bi", "2a", 0.494, 0, 0.5027], ["Bi", "2a", 0.6639, 0, 0.8799], ["Bi", "2a", 0.8231, 0, 0.6035], ["O", "2a", 0.0418, 0, 0.3732], ["O", "2a", 0.133, 0, 0.0575], ["O", "2a", 0.2248, 0, 0.7384], ["O", "2a", 0.3374, 0, 0.4284], ["O", "2a", 0.4417, 0, 0.1295], ["O", "2a", 0.5451, 0, 0.8274], ["O", "2a", 0.6304, 0, 0.541], ["O", "2a", 0.8439, 0, 0.9406], ["O", "2a", 0.9374, 0, 0.6509]], "relaxed_in": "r²SCAN+rVV10", "starting_structure": "a calculated one from the Alexandria database"}, "ground_state": {"method": "r²SCAN+rVV10", "program": "our DFT code", "energy_above_hull_meV_per_atom": 76, "magnetic_order": "none"}, "notes_on_the_results": {"notes": ["By its imaginary polar vibration the perfect crystal would distort at 0 K, and these numbers are for the undistorted form.", "Charges from +3 to −3 were calculated, in a supercell of 60 atoms whose images lie 10.5 Å apart. There, at one mean-value k-point, away from Γ, VASP relaxed 41 defect structures with PBEsol, and then, with r²SCAN+rVV10, the best at each charge that the defect held. A relaxation stops, often at its first step in the second functional, once it is predicted to gain under 4 meV more in the first or 8 meV in the second, and that gain is counted. One that runs out of steps may have up to 50 meV left. The size correction (after Kumagai and Oba) uses a static permittivity taken as 53 to over 200 by axis. In our DFT code's perturbation theory with r²SCAN a polar vibration is imaginary, at 119i cm⁻¹, so the crystal has no static permittivity of its own, and that vibration is taken as real and very soft. Of two sites it is on the one that is lowest at a charge of −3, by 0.14 eV in PBEsol. Its other charges were started only there, and on another site its levels may differ. Of the five sites that Bi has, only three were calculated.", "The band edges are HSE06's, by our DFT code, 2.1 eV apart. Aligned by the mean electrostatic potential, HSE06's valence-band top lies 0.42 eV below r²SCAN+rVV10's, and its conduction-band bottom 0.20 eV above r²SCAN+rVV10's, whose gap is 1.52 eV with the supercell's settings. These values leave out spin–orbit coupling, which narrows the ground state's gap by 0.06 eV. Unless it is said below, a deep level stays put while those edges move, so its depth changes by that edge's shift.", "The defect's levels aren't settled, since at a charge of +3, −1 and −2 the whole cell rearranged. Started from the same rearrangement, the perfect supercell falls by 1.04 eV in PBEsol, so at the search's rough settings the crystal itself isn't stable.", "The study goes on without counting those runs of the defect, so none of the numbers below is settled. That leaves no calculated state at a charge of +3, −1 and −2, though one there may be stable. It may lie far lower, so any formation energy below may be far too high, and any charge beyond those that were calculated is a guess. Started from the distortion around one of the defect's states, the perfect supercell falls by 0.91 eV in PBEsol, and each state's energy may hold a gain of that kind. As the Fermi level rises through the gap, the defect's charge goes from +2 to +1, then 0, then −3. (+2/+1) lies 0.37 eV above the valence-band top and 1.78 eV below the conduction-band bottom. (+1/0) lies 0.40 eV above the valence-band top and 1.74 eV below the conduction-band bottom. (0/−3) isn't settled: at a charge of −1, a state that holds its hole may be missing. The charge of 0 may not be stable at all, since the state at a charge of −2 may lie lower.", "At a charge of −3, one O atom nearby moves 1.1 Å, and then has 3 Bi at 2.16 to 2.28 Å and 1 O at 2.63 Å, while one other O atom moves 0.9 Å. At a charge of 0, with one unpaired electron and 90% of the atoms' spin on two O, one O atom nearby moves 1.3 Å, and then has 1 O at 1.36 Å, while one other O atom moves 1.2 Å. At a charge of +1, with two unpaired electrons and 77% of the atoms' spin on two O, one O atom nearby moves 1.5 Å, and then has 1 O at 1.27 Å, while one other O atom moves 1.2 Å. At a charge of +2, with one unpaired electron and 86% of the atoms' spin on two O, one O atom nearby moves 1.9 Å, and then has 1 O at 1.32 Å, while 2 other O atoms move 1.0 to 1.1 Å.", "Formation energy, not settled: −0.28 eV with the Fermi level in mid-gap (0.94 eV at the valence-band top and −3.49 eV at the conduction-band bottom), under the conditions of growth that favour the defect most, with a chemical potential, counted from the element at 0 K, of −1.71 eV for Bi, in equilibrium with O₂ gas at 1000 K and 1 bar and solid Bi₂O₃ from the Materials Project. Under the conditions that favour it least, it costs 1.71 eV more. Where the energy is below zero, the defect would form until it had moved the Fermi level. These energies put the crystal 76 meV per atom above its competing phases of other formulas, so it is taken as level with them, which narrows the chemical potentials' range or fixes them.", "At a charge of +1 the defect can capture an electron from the conduction-band bottom, which frees 1.74 eV. Its luminescence isn't settled, since its levels aren't, so these numbers are only for information. The atoms then move, by 3.8 amu^½ Å in mass-weighted distance, and give 0.91 eV to phonons, so the emission peaks at 0.83 eV. Of that relaxation, 0.31 eV is the correction for the cell's size, mostly for the ions' polarisation beyond it. The motion and its forces are only those within the cell. By the forces that set off that motion, the phonons' mean energy is 83 meV, and so the Huang–Rhys factor is 11. That makes the band 0.65 eV wide at half its height in the cold, and 0.67 eV at 300 K. The two states' parabolas cross 0.19 eV up, which is the classical barrier to capture without light. Any error in HSE06's gap passes into these energies.", "At a charge of +3, +1, 0, −1 and −3 at least one starting structure didn't settle, or rearranged the whole cell, and is left out. It didn't settle on every site, so a lower one may have been missed. At a charge of −1 or above, the vacancy's holes can bond the anions around it in many ways. So further starting structures brought those anions together, or moved one towards the empty site. The most promising new structures, if any, were also relaxed in r²SCAN+rVV10, and count where it finds them clearly lower. A still lower one isn't ruled out. Not every starting structure settled in the search for a distortion that traps a hole at a charge of −3, so a lower state at a charge of −2 may have been missed.", "These further numbers aren't settled. States at a charge of +3, −1 and −2 aren't counted, since the whole cell rearranged. If they are counted, then by r²SCAN+rVV10's own states, at +3, +2, +1, 0, −1, −2 and −3, (+3/−1) lies 0.21 eV above the valence-band top, the metastable (−2/−3) lies 0.37 eV above the valence-band top, (−1/−3) lies 0.75 eV above the valence-band top, the metastable (−1/−2) lies 1.02 eV below the conduction-band bottom and the uncounted state at a charge of −2 misses being stable by 0.38 eV. A rearranged cell's energy may include the 1.04 eV that the perfect supercell gains too. At a charge of −2 the search for a trapped hole found one that is bound by 0.11 eV, but only 24% of it lies on its leading atom. The distortion that traps the hole costs 0.80 eV, so that its light would peak at 1.23 eV."], "on_the_method": {"known_error": "This sort of defect wasn't checked systematically, but donors' levels deeper than 0.1 eV were 0.4 eV from measured ones on average, and anion vacancies' 0.6 eV; formation energies were 0.5 eV off for Schottky and Frenkel pairs, nearly all in halides, and a like calculation of neutral oxygen vacancies was 0.8 eV off."}}, "run_times": {"this_property": ["Our DFT code, r²SCAN single point (15 atoms, 36 k-points): 14 s on 4 vCPUs (AMD EPYC).", "Our DFT code, r²SCAN single point (15 atoms, 160 k-points): 12 s on 16 vCPUs (AMD EPYC).", "Our DFT code, r²SCAN single point with band energies (15 atoms, 36 k-points, bands at 98 k-points): 14 s on 16 vCPUs (AMD EPYC).", "Our DFT code, r²SCAN single point with band energies (15 atoms, 36 k-points, bands at 25 k-points): 20 s on 4 vCPUs (AMD EPYC).", "Our DFT code, HSE06 single point with band energies (15 atoms, 48 k-points, bands at 1 k-point): 1.8 min on 16 vCPUs (AMD EPYC).", "Our DFT code, r²SCAN single point with band energies (15 atoms, 100 k-points, bands at 4 k-points): 29 s on 4 vCPUs (AMD EPYC).", "Our DFT code, r²SCAN DFPT Γ-point phonons, permittivity and Born charges with their ground state (15 atoms, 80 k-points, further k-points of its own for the field's response): 94 s on 16 vCPUs (AMD EPYC).", "pydefect, finite-size charge corrections, 59 runs: 2 to 7 s each on 4 vCPUs, summing to 2.4 min.", "Its runs, timed or not, include those on the perfect crystal, and any on an element, but not those behind its hull of competing phases."]}}